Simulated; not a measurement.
{"formula": "TiVGeN", "space_group": "P-3m1", "property": "magnetic ground state among collinear orders", "method": {"name": "r²SCAN", "program": "dft", "known_error": "On metals of V to Ni other than oxides and halides in our tests, it told rightly whether a magnet has a net moment or is an antiferromagnet in 82 of 96, made strong magnets' net moments 14% too large on average, and gave moments to 13 of 22 that have no magnetic order. Its competing phases and elements may have used any of our builds. Put on one zero, their energies agreed within 0.13 meV per atom in nine of ten, but about one magnetic run in fifty ended in another state."}, "notes": ["The moments are spins alone, and a site's is that within a sphere whose radius is about 0.4 of its atom's shortest bond.", "Plain r²SCAN's moments in the antiferromagnetic metals that we tested were about right where the measured ones are large, but 1 to 2 μB too high where those are about 2 μB or less. Plain r²SCAN also gives moments, small or large, to many metals that have no magnetic order."], "caution": "Some of these results are doubtful; see the notes after them.", "values": {"magnetic_order": "antiferromagnetic", "kind_of_order_is_decided_in_this_method": true, "net_moment_μB_per_formula_unit": 0.0, "site_moments_μB": {"V": [0.82, -0.82]}, "list_of_orders": [{"order": "spins opposed in all of the V–V pairs at 2.68 Å, all at 4.03 Å and none at 10.47 Å", "energy_meV_per_magnetic_atom": -6.2}, {"order": "the ground state's order (spins opposed in all of the V–V pairs at 2.68 Å, all at 4.03 Å and all at 10.47 Å)", "energy_meV_per_magnetic_atom": -5.2}, {"order": "parallel spins (0.2 μB on V)", "energy_meV_per_magnetic_atom": 0}, {"order": "no moments", "energy_meV_per_magnetic_atom": 2.6}]}, "structure": {"cell": {"a": 3.025, "c": 12.403}, "sites": [["Ti", "2d", "1/3", "2/3", 0.0922], ["V", "2d", "1/3", "2/3", 0.4177], ["Ge", "2d", "1/3", "2/3", 0.7414], ["N", "1a", 0, 0, 0], ["N", "1b", 0, 0, 0.5]], "relaxed_in": "r²SCAN", "starting_structure": "a calculated one from the Open Quantum Materials Database"}, "ground_state": {"method": "r²SCAN", "program": "dft", "energy_above_hull_meV_per_atom": 95}, "notes_on_the_results": {"notes": ["By their coarse meshes of k-points, the list's energies can be several meV off.", "Spins are opposed in all of the V–V pairs at 2.69 Å and in none at 3.03 Å. The spins form alternating (001) layers, 2.0 to 10.4 Å apart. The pairs that N bridges at over 140° are V–N–V at 4.05 Å (180°), all opposed. DFT often gives a metal weak moments that the real one lacks, so this one's may not be real.", "This is the lowest state found from 11 collinear starts. The list's distances and energies, per V, are from rougher runs with fewer k-points, on the structure relaxed from parallel spins. With the two compared states relaxed and with the full k-points, this state lies 9.7 meV per V below parallel spins. The order that is lowest in the list has no final run to set against this one, so the pattern of the opposed spins is in doubt."]}}